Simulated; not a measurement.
{"formula": "Co3OF5", "space_group": "Amm2", "property": "orbital make-up of the electronic states", "method": {"name": "r²SCAN+U (U = 2.3 eV on Co), with Löwdin's projections of the states", "program": "our DFT code", "known_error": "In our tests on eleven compounds of Cr to Ni, VASP's U, which acts on other orbitals than our DFT code's, gave the d states 1 to 9 points more of the valence edge, in one made the lowest empty state another band's, and moved the d states' centre up by up to 0.4 eV and the anion's p down by up to 0.6 in the five where those were compared, while another choice of orbitals often changes a share by 10 to 60% of itself."}, "notes": ["Our DFT code projects the states on free atoms' orbitals, made orthogonal by Löwdin's method, and our own script averages over energy, so counts and shares are approximate.", "A shell's centre is the mean energy of the middle 80% of its filled states, over all its element's atoms, and its marks are the means around their 10% and 90% points. Its count includes its share of the bonds, so a formally empty shell has one too.", "What a shell has below the lowest energy that is counted, as in the 2s bands of N, O and F, is left out, so its count can be short.", "Energies are from the valence-band top, and states are counted down to −12 eV. A shell may have gaps between its marks, so its centre is a mean and needn't be a level. Weight in a distant band can pull a mark far out, and the centre too.", "The U lowers the filled states of the shell that it acts on and raises the empty ones, so these figures depend on its size.", "The shares of the highest filled and the lowest empty state are means over any states that are degenerate with them. Those within 0.3 eV can differ, since a flatter band nearby can outweigh that state.", "The rest of the states lies in shells that aren't named, such as most elements' outer s, or in no orbital, as between the atoms. Most metals' empty p shells aren't projected on, so their neighbours' counts and shares take in part of that weight.", "The remaining notes are on the crystal's structure and ground state.", "In our tests on five chlorides and bromides, the gap in r²SCAN with a U was up to 1.5 eV too narrow. We have tested no fluoride, whose gap may be several eV too narrow.", "r²SCAN+U can choose the wrong magnetic order, or give one to a crystal that really has none."], "caution": "The crystal's structure or ground state is in some doubt; see the notes after the results.", "values": {"filled_shells": {"Co 3d": {"electrons_per_atom": 7.0, "centre_eV": -3.09, "lower_mark_eV": -6.5, "upper_mark_eV": -0.5}, "O 2p": {"electrons_per_atom": 5.0, "centre_eV": -2.9, "lower_mark_eV": -6.0, "upper_mark_eV": -0.8}, "F 2p": {"electrons_per_atom": 5.7, "centre_eV": -4.52, "lower_mark_eV": -6.5, "upper_mark_eV": -2.4}}, "shares_within_0.3_eV_of_the_valence_band_top_percent": {"Co 3d": 76, "O 2p": 13, "F 2p": 10, "the rest": 1}, "shares_within_0.3_eV_of_the_conduction_band_bottom_percent": {"Co 3d": 78, "O 2p": 16, "F 2p": 4, "the rest": 3}, "shares_of_the_highest_filled_state_percent": {"Co 3d": 67, "O 2p": 24, "F 2p": 8}, "shares_of_the_lowest_empty_state_percent": {"Co 3d": 81, "O 2p": 11, "F 2p": 4, "the rest": 3}, "other_spins_edge_below_the_valence_band_top_eV": 0.17, "other_spins_edge_above_the_conduction_band_bottom_eV": 2.19, "top_and_bottom_have_opposite_spins": true}, "structure": {"cell": {"a": 9.428, "b": 6.697, "c": 6.422}, "sites": [["Co", "2a", 0, 0, 0], ["Co", "2b", 0.5, 0, 0.4996], ["Co", "4c", 0.1738, 0, 0.5], ["Co", "4c", 0.334, 0, 0.0365], ["O", "4c", 0.3357, 0, 0.3071], ["F", "2a", 0, 0, 0.3066], ["F", "2a", 0, 0, 0.6928], ["F", "4c", 0.3366, 0, 0.7232], ["F", "4e", 0.5, 0.1937, 0.0072], ["F", "8f", 0.1698, 0.1949, 0.0038]], "relaxed_in": "r²SCAN+U (U = 2.3 eV on Co)", "starting_structure": "a calculated one from the Materials Project"}, "ground_state": {"method": "r²SCAN+U", "program": "our DFT code", "energy_above_hull_meV_per_atom": 44, "magnetic_order": "ferrimagnetic", "kind_of_order_is_decided_in_this_method": false}, "notes_on_the_results": {"notes": ["The remaining notes are on the crystal's structure and ground state.", "The electrons with a U may settle in several states, and this is the lowest that a search found in this cell."]}, "run_times": {"this_property": ["Our DFT code, r²SCAN+U single point with density of states (18 atoms, 108 k-points, 864-point k-mesh for the density of states, spin-polarised): 2.8 min on 16 vCPUs (Intel Xeon)."]}}